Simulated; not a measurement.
{"material": "amorphous La₂O₃", "defect": "Ba in place of La", "method": "These results are calculated by density functional theory, in the hybrid HSE06 unless a key names another functional. The film is modelled by 6 periodic cells, with no surface, which were chosen from 9 for a low energy and a wide gap. First the learned potential PET-MAD-S 1.6 quenched them from the melt at about 400 K/ps, with springs to keep hot anions from pairing. r²SCAN then aged each by keeping whichever of over 100 local disturbances lowered it, and r²SCAN+rVV10 relaxed it to zero stress. Plain r²SCAN then relaxed its atoms once more. Each site is a random La atom of a cell. The film only relaxes about the defect, and isn't melted or annealed with it, so an impurity that was there during growth may be bonded otherwise. Our plane-wave PAW DFT code relaxed each charge at fixed volume and spin, first in r²SCAN (500 eV) from distorted starts and from the neighbouring charges' structures, and then in HSE06 (450 eV) from the best of those, at Γ. Spin–orbit coupling and zero-point motion are left out. Charged cells have Kumagai and Oba's correction, and vertical levels that of Gake et al., both in our own code, with the film's dielectric constants from perturbation theory in r²SCAN, at Γ in one to three of its cells.", "known_error": "In our tests, mostly on vacancies, H and main-group guests in oxides and nitrides, a site's thermodynamic level in HSE06 moved by 0.05 eV in VASP at the same structures (root mean square), by 0.2 in a cell four times as large, and by 0.2 with 60% more starts, which moved a mean of six sites by 0.1. Most hardly moved, and a few by 1 eV or more. Those starts moved HSE06's vertical levels by 0.4 eV, and formation energies in both HSE06 and r²SCAN by 0.2, apart from two sites in Si₃N₄. Where we compared them, HSE06's gaps of such cells lay from about 1.5 eV under measured ones (SiO₂ and AlN) to about 1 over (Nb₂O₅), so whether a level near an edge is in a real film's gap isn't settled.", "check_against_measurements": "In HSE06, eleven vertical levels in amorphous oxides were 0.9 eV from measured absorption, photoemission and detrapping energies (root mean square), which misses our bar of 0.6, though an absorption also has the attraction that these leave out. The error in a change was 1.2 eV, against 2.1 for predicting none. HSE06's thermodynamic levels in two silicate glasses failed against redox potentials in melts: under 80% of pairs were in order, and changes were worse than predicting none. A melt compensates each charge and these cells don't, and the errors follow the defect's charge, by about 1 eV for each unit.", "definitions": "A level is the Fermi level at which two relaxed charges are equal in energy, whatever barrier lies between them. A vertical level keeps the atoms of its first charge, and has no attraction between electron and hole. Each method's edges are its own highest filled and lowest empty levels of the same cell with nothing added. They can be tail states, and they and the film's own traps can lie on the miscoordinated atoms that a fast quench leaves. U is the level at which a charge gains an electron less that at which it loses one. It is given only at sites where every carrier is on or beside the defect, and the spin on the Ba changes in both steps with no bond between anions made or broken, so its mean needn't be the difference of the mean levels. A carrier counts as spread if under about half of it lies in a sphere of 15 atoms' volume. So small a cell can't hold a shallow, hydrogen-like state. A state with no unpaired electron is spin-restricted. Each method has its own state of each charge, which is the lowest that it found, except that one with a spread carrier has to be 0.7 eV lower to count, and one with a carrier trapped elsewhere 0.5 eV. Charges that weren't tried can be lower, as the film itself can trap further carriers. A bond is any contact within 0.45 Å of the covalent radii's sum that no third atom bridges at over 80°. Formation energies have the Fermi level at the method's own valence edge, and exchange atoms with bcc Ba and double hcp La. They leave out what the glass itself gained, where undoing the defect shows a gain. If the Ba held all the change, its formal valence would be the charge plus 3. An atom's spin or share is that in its Voronoi cell.", "charges_tried": ["0", "−1"], "site": "4 of 6", "place_angstrom": [5.25, -0.96, 9.1], "bonds_of_the_La_that_was_there_in_r2scan": "O at 2.31, O at 2.32, O at 2.37, O at 2.42, O at 2.59, O at 3.02 Å", "the_host_cells_atoms_by_number_of_bonds_in_r2scan": {"La": {"5": 1, "6": 29, "7": 12}, "O": {"3": 2, "4": 48, "5": 13}}, "structure_before_relaxing_made_from_the_r2scan_host": {"lattice_angstrom": [[11.757, 0.444, 0.135], [0.454, 12.668, -0.64], [0.139, -0.635, 12.331]], "positions_angstrom": {"La1": [8.71, 5.43, 1.19], "La2": [9.55, 11.95, 7.87], "La3": [7.86, 2.36, 2.75], "La4": [1.95, 3.36, 6.98], "La5": [11.93, 8.4, 2.04], "La6": [4.25, 1.99, 0.21], "La7": [7.84, 1.66, 11.31], "La8": [10.74, 0.7, 5.07], "La9": [5.92, 7.7, 11.26], "La10": [7.96, 8.59, 8.49], "La11": [1.58, 0.22, 9.69], "La12": [5.89, 8.88, 5.01], "La13": [4.77, 3.44, 4.09], "La14": [8.48, 4.96, 9.33], "La15": [11.64, 6.86, 7.69], "La16": [9.58, 9.23, 5.08], "La17": [0.75, 4.05, 10.49], "La18": [1.77, 1.39, 3.23], "La19": [6.97, 2.6, 7.31], "La20": [8.02, 5.66, 5.15], "La21": [7.64, 12.29, 4.85], "La22": [10.27, 7.35, 11.23], "La23": [2.16, 4.77, 1.53], "La24": [11.74, 10.65, 10.45], "La25": [5.3, 6.48, 2.18], "La26": [1.14, 10.42, 6.13], "La27": [3.4, 10.69, 11.77], "La28": [4.45, 4.34, 10.56], "La29": [5.99, 12.09, 1.92], "La30": [3.02, 10.23, 2.89], "La31": [3.41, 8.79, 8.27], "La32": [8.03, 10.83, 11.3], "La33": [2.44, 7.03, 4.78], "La34": [10.4, 11.67, 1.53], "La35": [8.1, 8.89, 1.88], "La36": [10.56, 2.59, 7.92], "La37": [-0.41, 4.47, 4.18], "La38": [3.42, 0.09, 6.18], "La39": [2.16, 7.85, -0.99], "La40": [11.33, 1.46, 12.9], "La41": [5.42, 6.02, 7.64], "O42": [1.22, 5.28, 5.9], "O43": [2.26, 9.37, 10.19], "O44": [12.27, 3.6, 2.28], "O45": [11.42, 0.79, 2.72], "O46": [8.13, 8.54, 11.21], "O47": [9.83, 7.42, 1.35], "O48": [8.14, 11.16, 1.25], "O49": [3.04, 2.19, 5.17], "O50": [7.15, 7.37, 3.6], "O51": [9.23, 4.46, 3.45], "O52": [9.61, 6.99, 8.87], "O53": [2.68, 3.68, -0.59], "O54": [0.21, 11.49, 8.22], "O55": [11.57, 2.82, 5.55], "O56": [4.14, 5.89, 12.44], "O57": [7.67, 10.12, 3.98], "O58": [8.8, 4.18, 7.06], "O59": [11.78, 2.26, 10.63], "O60": [3.45, 11.12, 7.32], "O61": [9.78, 4.99, 11.3], "O62": [6.14, 4.03, 8.84], "O63": [3.19, -0.22, 2.12], "O64": [0.87, 6.11, 3.08], "O65": [4.05, 6.95, 9.64], "O66": [11.14, 9.86, 0.01], "O67": [1.39, 9.01, 4.0], "O68": [4.2, 7.62, 6.37], "O69": [7.09, 7.39, 6.56], "O70": [13.69, 14.31, 7.12], "O71": [5.5, 10.52, 0.1], "O72": [5.76, 9.51, 9.17], "O73": [6.49, 4.34, 2.66], "O74": [6.12, 1.35, 4.09], "O75": [7.22, -0.28, 10.12], "O76": [0.99, 5.61, 12.44], "O77": [6.4, 1.03, 0.96], "O78": [5.87, 2.76, 11.55], "O79": [8.88, 1.02, 6.71], "O80": [3.78, -0.25, 10.81], "O81": [12.29, 7.08, 9.96], "O82": [5.61, 0.5, 7.2], "O83": [6.84, 6.63, 9.42], "O84": [1.34, 8.31, 6.98], "O85": [6.98, 7.05, 0.62], "O86": [3.42, 2.74, 2.22], "O87": [8.81, 0.43, 3.86], "O88": [9.71, -0.54, 12.38], "O89": [10.12, 6.95, 5.48], "O90": [10.69, 11.2, 5.74], "O91": [6.01, 4.39, 5.95], "O92": [0.95, -0.69, 11.87], "O93": [3.63, 5.39, 3.43], "O94": [8.66, 2.35, 9.26], "O95": [4.29, 8.31, 3.43], "O96": [7.96, 10.53, 6.83], "O97": [9.0, 3.03, 0.78], "O98": [5.02, 11.23, 4.12], "O99": [2.27, 9.46, 0.83], "O100": [10.22, 9.7, 2.94], "O101": [9.67, 10.15, 9.38], "O102": [11.62, 4.51, 8.41], "O103": [2.73, 4.11, 9.02], "O104": [1.92, 11.98, 4.32], "Ba105": [5.25, -0.96, 9.1]}}, "gap_in_hse06_ev": 4.81, "gap_in_r2scan_ev": 3.78, "levels": [{"charges": "0/−1", "above_valence_edge_in_hse06_ev": 0.59, "below_conduction_edge_in_hse06_ev": 4.23, "above_valence_edge_in_r2scan_ev": 0.18, "notes_on_hse06": ["Here the spin changes on the atoms beside the Ba, and hardly on the Ba itself."]}], "vertical_levels": [{"from_charge": "0", "to_charge": "−1", "above_valence_edge_in_hse06_ev": 2.15, "below_conduction_edge_in_hse06_ev": 2.66}], "gained_by_the_glass_itself_in_hse06_ev": 0.09, "gained_by_the_glass_itself_in_r2scan_ev": 0.09, "states_in_hse06": [{"charge": "0", "unpaired_electrons": 1, "carriers": "on or beside the defect", "lowest_of_the_charges_tried_at_fermi_levels": "below 0.59 eV", "formation_energy_in_r2scan_ev": 4.01, "bonds_of_the_added_Ba": "O at 2.48, O at 2.59, O at 2.61, O at 2.67, O at 2.81, O at 3.00 Å", "atoms_with_most_spin": [{"atom": "O72", "spin": 0.55, "from_the_added_atom_angstrom": 2.7, "bonds": "La at 2.51, La at 2.57, La at 2.65, Ba at 2.67 Å"}, {"atom": "O65", "spin": 0.43, "from_the_added_atom_angstrom": 4.9, "bonds": "La at 2.40, La at 2.53, La at 2.55, La at 2.59, La at 3.08 Å"}], "other_minima": [{"uncorrected_energy_over_this_in_hse06_ev": -0.24, "unpaired_electrons": 1, "carriers": "some trapped elsewhere in the film"}, {"uncorrected_energy_over_this_in_hse06_ev": -0.1, "unpaired_electrons": 1, "carriers": "some trapped elsewhere in the film"}], "unpaired_electrons_tried_in_either_method": [1], "starts": {"HSE06": 3, "r²SCAN": 13}, "largest_force_ev_per_angstrom": 0.029, "relaxed_positions_of_atoms_that_moved_over_0.15_angstrom": {"La2": [9.54, 12.1, 7.83], "La3": [7.6, 2.16, 2.4], "La4": [2.24, 3.5, 7.06], "La7": [7.79, 1.96, 10.99], "La8": [10.58, 0.72, 4.95], "La14": [8.66, 5.04, 9.27], "La17": [0.57, 4.1, 10.68], "La28": [4.7, 4.33, 10.62], "La29": [5.89, 11.92, 1.86], "La31": [3.24, 8.88, 8.18], "La32": [8.11, 10.99, 11.28], "La36": [10.78, 2.69, 7.73], "O46": [8.11, 8.63, 11.05], "O51": [9.36, 4.81, 3.39], "O53": [2.77, 3.85, -0.73], "O56": [4.3, 6.01, 12.34], "O58": [8.98, 4.21, 7.09], "O59": [11.91, 2.29, 10.87], "O60": [3.23, 11.11, 7.21], "O61": [9.96, 5.0, 11.24], "O62": [6.74, 3.59, 9.36], "O65": [4.17, 7.2, 9.62], "O70": [13.87, 14.52, 7.25], "O71": [5.3, 10.4, 0.13], "O72": [5.55, 9.15, 9.12], "O74": [5.99, 1.27, 3.9], "O75": [7.29, -0.1, 10.15], "O77": [6.26, 0.85, 0.92], "O78": [5.83, 2.79, 11.85], "O79": [8.74, 1.05, 6.5], "O80": [3.6, -0.27, 10.91], "O82": [5.64, 0.66, 7.04], "O83": [6.89, 6.49, 9.4], "O87": [8.72, 0.47, 3.67], "O94": [9.07, 2.0, 9.06], "O97": [8.93, 3.07, 0.63], "O99": [2.14, 9.38, 0.9], "O102": [11.89, 4.53, 8.48], "O103": [3.8, 4.42, 8.43]}}, {"charge": "−1", "unpaired_electrons": 0, "lowest_of_the_charges_tried_at_fermi_levels": "above 0.59 eV", "formation_energy_in_r2scan_ev": 4.18, "correction_included_in_hse06_ev": 0.07, "bonds_of_the_added_Ba": "O at 2.50, O at 2.54, O at 2.60, O at 2.63, O at 2.81, O at 3.15 Å", "unpaired_electrons_tried_in_either_method": [0], "starts": {"HSE06": 2, "r²SCAN": 9}, "largest_force_ev_per_angstrom": 0.026, "relaxed_positions_of_atoms_that_moved_over_0.15_angstrom": {"La2": [9.57, 12.13, 7.83], "La3": [7.61, 2.12, 2.39], "La4": [2.22, 3.47, 7.03], "La7": [7.81, 2.06, 10.96], "La14": [8.66, 5.1, 9.21], "La17": [0.48, 4.09, 10.71], "La27": [3.25, 10.69, 11.84], "La28": [4.6, 4.37, 10.59], "La29": [5.87, 11.9, 1.89], "La32": [8.1, 11.02, 11.25], "La36": [10.77, 2.72, 7.67], "O46": [8.1, 8.65, 11.1], "O51": [9.36, 4.84, 3.37], "O52": [9.68, 7.17, 8.84], "O53": [2.69, 3.85, -0.79], "O55": [11.57, 2.75, 5.39], "O58": [9.02, 4.25, 7.02], "O59": [11.86, 2.27, 10.9], "O60": [3.28, 11.09, 7.24], "O62": [6.73, 3.7, 9.28], "O69": [7.18, 7.51, 6.49], "O70": [13.84, 14.5, 7.26], "O71": [5.22, 10.33, 0.23], "O74": [6.01, 1.26, 3.89], "O75": [7.35, 0.0, 10.15], "O77": [6.23, 0.84, 0.92], "O78": [5.79, 2.8, 11.74], "O79": [8.8, 1.06, 6.51], "O80": [3.56, -0.24, 10.99], "O82": [5.67, 0.7, 6.99], "O87": [8.76, 0.46, 3.69], "O91": [6.18, 4.39, 5.97], "O92": [0.81, -0.77, 11.87], "O94": [9.06, 2.1, 9.02], "O97": [8.92, 3.07, 0.64], "O99": [2.07, 9.39, 0.95], "O101": [9.62, 10.33, 9.37], "O102": [11.88, 4.54, 8.5], "O103": [3.86, 4.29, 8.32]}}]}